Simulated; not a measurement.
{"formula": "Ca2MgTaO6", "space_group": "P2_1/c", "property": "magnetic moments under pressure", "method": {"name": "r²SCAN, from cells of slightly less and more volume with the shape and atoms relaxed, at 0 K", "program": "dft", "known_error": "In our tests of r²SCAN on three strongly magnetic metals, the net moment's fall with pressure was within 12% of the measured one in two of them, but three times too small in YFe₂, and in 29 crystals whose d ln m/d ln V was 1 or more, another meta-GGA found no magnetic order in half, and typically differed by a factor of two in the rest."}, "notes": ["The values leave out spin–orbit coupling.", "The remaining notes are on the crystal's structure and ground state.", "r²SCAN can give a metal moments that are too large, or that the real one lacks, and can choose the wrong order."], "caution": "The crystal's structure or ground state is in some doubt; see the notes after the results.", "structure": {"cell": {"a": 5.457, "b": 5.648, "c": 9.403, "beta": 124.41}, "sites": [["Ca", "4e", 0.2273, 0.0546, 0.7449], ["Mg", "2a", 0, 0, 0], ["Ta", "2d", 0.5, 0, 0.5], ["O", "4e", 0.1626, 0.1997, 0.4522], ["O", "4e", 0.2493, 0.7154, 0.4467], ["O", "4e", 0.353, 0.0292, 0.2546]], "relaxed_in": "r²SCAN", "starting_structure": "a calculated one from the Alexandria database"}, "values": {"log_moment_slope_with_log_volume": 0.22, "hydrostatic_bulk_modulus_GPa": 138}, "ground_state": {"method": "r²SCAN", "program": "dft", "energy_above_hull_meV_per_atom": 105, "magnetic_order": "ferromagnetic"}, "notes_on_the_results": {"notes": ["With 2% less and more volume (steps of 0.02 in ln V), and the shape and atoms relaxed, in the same magnetic order, the pressure changes by +2.88 and −2.63 GPa, which is a bulk modulus of 138 GPa. Each 1% of volume changes a by 0.32%, b by 0.32% and c by 0.37%, and the angles too.", "The integral of the spin density's size, which is 0.12 μB per atom, changes by −0.44% when squeezed and by +0.44% when stretched, so d ln m/d ln V is 0.22. The net moment doesn't change.", "The remaining notes are on the crystal's structure and ground state.", "The crystal's carriers and moments are those of holes in its anions' p bands. A functional without exact exchange spreads such holes too far, and so can a hybrid on the same symmetric structure. A real crystal would probably trap them, on single anions or in bonds between two, and not be a magnetic metal."]}, "run_times": {"this_property": ["r²SCAN relaxation in a fixed cell, 7 runs (20 atoms, 378 k-points, spin-polarised): from 44 s (1 step) to 77 s (4 steps) on 16 vCPUs, summing to 7.3 min."]}}